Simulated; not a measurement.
{"formula": "Hf6Fe5Ni", "space_group": "Immm", "property": "Bader charges", "method": {"name": "r²SCAN, with Bader's analysis of the density", "program": "our DFT code", "known_error": "In our tests on over 100 crystals, our DFT code's and VASP's mean charges of an element differed by 0.01 e in the median, and by about 0.3 e at most, in perchlorates, where our DFT code's match a calculation with all the electrons."}, "notes": ["A Bader charge is not an oxidation state: in a salt it's usually smaller, and in an alloy it also counts how the atoms share the space.", "Our own script averages the atoms' charges, and gives any maximum of the density on a bond between two like atoms of a non-metal or metalloid to those atoms.", "Electrons between the atoms, as in an electride, count as an atom's unless the density has a maximum there.", "The values leave out spin–orbit coupling.", "The remaining notes are on the crystal's structure and ground state.", "r²SCAN puts the magnetic metals Cr, Fe and Co too low in energy beside many of their compounds, so one that has been made can seem unstable, most of all where that element is among its competing phases.", "r²SCAN can give a metal moments that are too large, or that the real one lacks, and can choose the wrong order."], "values": {"mean_charges_e": {"Hf": 1.3, "Fe": -1.29, "Ni": -1.33}, "mean_basin_volumes_Å3": {"Hf": 14.0, "Fe": 17.1, "Ni": 17.3}}, "structure": {"cell": {"a": 4.465, "b": 6.249, "c": 13.393}, "sites": [["Hf", "4g", 0, 0.2459, 0], ["Hf", "8l", 0, 0.252, 0.3319], ["Fe", "2b", 0, 0.5, 0.5], ["Fe", "4i", 0, 0, 0.1657], ["Fe", "4j", 0.5, 0, 0.3333], ["Ni", "2c", 0.5, 0.5, 0]], "relaxed_in": "r²SCAN", "starting_structure": "a calculated one from the Alexandria database"}, "ground_state": {"method": "r²SCAN", "program": "our DFT code", "energy_above_hull_meV_per_atom": 67, "magnetic_order": "antiferromagnetic"}, "run_times": {"this_property": ["Our DFT code, r²SCAN single point with Bader charges (24 atoms, 240 k-points, spin-polarised): 2.9 min on 16 vCPUs (Intel Xeon)."]}}